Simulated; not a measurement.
{"formula": "Cu2AuSnSe4", "space_group": "I-42m", "property": "orbital make-up of the electronic states", "method": {"name": "r²SCAN, with Löwdin's projections of the states", "program": "our DFT code", "known_error": "In our tests on 61 crystals, our DFT code and VASP agreed within 0.05 eV on a centre and 1 point on a share nine times in ten, but another choice of orbitals often changes a share by 10 to 60% of itself, and typically moves a centre by 0.1 eV, or by 0.3 for an early metal's d and 0.7 for a metal's p."}, "notes": ["Our DFT code projects the states on free atoms' orbitals, made orthogonal by Löwdin's method, and our own script averages over energy, so counts and shares are approximate.", "A shell's centre is the mean energy of the middle 80% of its filled states, over all its element's atoms, and its marks are the means around their 10% and 90% points. Its count includes its share of the bonds, so a formally empty shell has one too.", "Energies are from the Fermi level, and states are counted down to −12 eV, or −17 for Sn 5s, Sn 5p and Se 4p. A shell may have gaps between its marks, so its centre is a mean and needn't be a level. Weight in a distant band can pull a mark far out, and the centre too.", "Densities of states are of both spins, and are converged to about 5%, except beside narrow peaks and in dips. Those at the Fermi level are averaged over about 0.1 eV, so beside a steep edge they take in its tail.", "The rest of the states lies in shells that aren't named, such as most elements' outer s, or in no orbital, as between the atoms. Most metals' empty p shells aren't projected on, so their neighbours' counts and shares take in part of that weight.", "These states are calculated without spin–orbit coupling, which would split Au 5d, Se 4p and Sn 5p."], "structure": {"cell": {"a": 5.764, "c": 11.415}, "sites": [["Cu", "4d", 0, 0.5, 0.25], ["Au", "2a", 0, 0, 0], ["Sn", "2b", 0, 0, 0.5], ["Se", "8i", 0.2489, 0.2489, 0.1388]], "relaxed_in": "r²SCAN", "starting_structure": "a calculated one from the Alexandria database"}, "values": {"filled_shells": {"Cu 3d": {"electrons_per_atom": 9.7, "centre_eV": -2.16, "lower_mark_eV": -3.8, "upper_mark_eV": -1.0}, "Au 5d": {"electrons_per_atom": 9.6, "centre_eV": -3.55, "lower_mark_eV": -5.0, "upper_mark_eV": -1.3}, "Sn 5s": {"electrons_per_atom": 1.4, "centre_eV": -8.07, "lower_mark_eV": -14.0, "upper_mark_eV": -3.7}, "Sn 5p": {"electrons_per_atom": 2.0, "centre_eV": null, "lower_mark_eV": null, "upper_mark_eV": -1.3}, "Se 4p": {"electrons_per_atom": 4.6, "centre_eV": -3.52, "lower_mark_eV": -5.7, "upper_mark_eV": -0.7}}, "states_at_the_fermi_level_per_eV_per_atom": 0.51, "mean_states_per_eV_per_atom_in_ranges_from_the_fermi_level": {"−1.5 to 0 eV": 0.89, "−0.3 to 0 eV": 0.67, "0 to 0.3 eV": 0.35, "0 to 1.5 eV": 0.16}, "shares_at_the_fermi_level_percent": {"Se 4p": 56, "Cu 3d": 26, "Au 5d": 11, "Sn 5p": 2, "the rest": 4}, "states_at_the_fermi_level_per_eV_per_atom_of_its_element": {"Cu 3d": 0.53, "Au 5d": 0.46, "Sn 5s": 0.014, "Sn 5p": 0.067, "Se 4p": 0.57}}, "ground_state": {"method": "r²SCAN", "program": "our DFT code", "energy_above_hull_meV_per_atom": 55, "magnetic_order": "none"}, "notes_on_the_results": {"notes": ["Part of Sn 5p lies far down, among the s bands, which pull its lower mark down to −13.6 eV, and can pull its centre too, which comes out at −5.30 eV, so neither is given as a value.", "Within 1.5 eV of the Fermi level the density of states, per eV and atom and averaged over about 0.1 eV, is highest (1.38) at −1.40 eV. It stays above half of that from −2.58 to −0.53 eV, which reaches beyond those 1.5 eV. Unaveraged, it is under 0.002, as in a gap or a very light band, from about +0.49 to +0.74 eV."]}, "run_times": {"this_property": ["Our DFT code, r²SCAN single point with density of states (8 atoms, 7×7×7 k-mesh, 13×13×13 k-mesh for the density of states): 31 s on 16 vCPUs (AMD EPYC)."]}}